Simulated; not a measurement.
{"formula": "Li2PdI6", "space_group": "P-31m", "property": "orbital make-up of the electronic states", "method": {"name": "r²SCAN+rVV10, with Löwdin's projections of the states", "program": "our DFT code", "known_error": "In our tests on 61 crystals, our DFT code and VASP agreed within 0.05 eV on a centre and 1 point on a share nine times in ten, but another choice of orbitals often changes a share by 10 to 60% of itself, and typically moves a centre by 0.1 eV, or by 0.3 for an early metal's d and 0.7 for a metal's p."}, "notes": ["Our DFT code projects the states on free atoms' orbitals, made orthogonal by Löwdin's method, and our own script averages over energy, so counts and shares are approximate.", "A shell's centre is the mean energy of the middle 80% of its filled states, over all its element's atoms, and its marks are the means around their 10% and 90% points. Its count includes its share of the bonds, so a formally empty shell has one too.", "Energies are from the valence-band top, and states are counted down to −12 eV, or −17 for I 5p. A shell may have gaps between its marks, so its centre is a mean and needn't be a level. Weight in a distant band can pull a mark far out, and the centre too.", "The shares of the highest filled and the lowest empty state are means over any states that are degenerate with them. Those within 0.3 eV can differ, since a flatter band nearby can outweigh that state.", "The rest of the states lies in shells that aren't named, such as most elements' outer s, or in no orbital, as between the atoms. Most metals' empty p shells aren't projected on, so their neighbours' counts and shares take in part of that weight.", "These states are calculated without spin–orbit coupling, which would split I 5p.", "The remaining notes are on the crystal's structure and ground state.", "With spin–orbit coupling a gap in r²SCAN+rVV10 is usually too narrow, so it needn't be nearer the real one than the gap without."], "caution": "The crystal's structure or ground state is in some doubt; see the notes after the results.", "values": {"filled_shells": {"Pd 4d": {"electrons_per_atom": 8.9, "centre_eV": -3.58, "lower_mark_eV": -4.3, "upper_mark_eV": -1.6}, "I 5p": {"electrons_per_atom": 5.3, "centre_eV": -1.66, "lower_mark_eV": -3.8, "upper_mark_eV": -0.3}}, "shares_within_0.3_eV_of_the_valence_band_top_percent": {"I 5p": 97, "Pd 4d": 2, "the rest": 1}, "shares_within_0.3_eV_of_the_conduction_band_bottom_percent": {"I 5p": 72, "Pd 4d": 25, "the rest": 3}, "shares_of_the_highest_filled_state_percent": {"I 5p": 99, "the rest": 1}, "shares_of_the_lowest_empty_state_percent": {"I 5p": 71, "Pd 4d": 26, "the rest": 3}}, "structure": {"cell": {"a": 7.014, "c": 6.828}, "sites": [["Li", "2c", "1/3", "2/3", 0], ["Pd", "1a", 0, 0, 0], ["I", "6k", 0.3119, 0, 0.2336]], "relaxed_in": "r²SCAN+rVV10", "starting_structure": "a calculated one from the Alexandria database"}, "ground_state": {"method": "r²SCAN+rVV10", "program": "our DFT code", "energy_above_hull_meV_per_atom": 19, "magnetic_order": "none"}, "notes_on_the_results": {"notes": ["The remaining notes are on the crystal's structure and ground state.", "In our tests on compounds of Rh, Ir, Pd, Pt or Au with oxygen or a halogen, so narrow a gap in r²SCAN+rVV10 was typically 45 to 65% narrower than HSE06's, which may itself be too wide."]}, "run_times": {"this_property": ["Our DFT code, r²SCAN+rVV10 single point with density of states (9 atoms, 5×5×5 k-mesh, 648-point k-mesh for the density of states): 25 s on 16 vCPUs (Intel Xeon)."]}}